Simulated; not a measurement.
{"step": "Mo(NH)(OH)Cl2* → Mo(NH)Cl2* + OH*", "face": "β-Mo₂N(001)", "about": "Part of a network of reactions for the thermal atomic layer deposition of Mo2N on itself. The slab was cut from the crystal at rev-vdW-DF2's lattice (a = 4.244, c = 7.987 Å), and is 10.3 Å thick, with its lowest 67% of atoms held and Mo and N outermost. In rev-vdW-DF2 it had the lowest surface energy of 12 endings with the film's own formula, of 8 low-index faces that aren't polar, each in its smallest cell. In rev-vdW-DF2's tests of this slab with Cl, CO and an adatom, a finer k-mesh than the energies' moved an energy of adsorption by up to 0.03 eV (1.3%), a wider cell (where the site was the same) by 0.01 eV (0.4%), and more held layers by 0.01 eV (0.6%), where the percentages are of those energies' mean size. In rev-vdW-DF2 3.5% of the bulk crystal's phonon modes are imaginary, down to 125i cm⁻¹, so it may distort, though this slab didn't. By that functional's static energies this ending would take up more N wherever the film is stable, so a lone fragment here binds to a face that would probably be partly covered. Vibrations are taken on a rigid slab, so by the reduced mass the stretch of a bond to one of its N, other than H's, can be a quarter or more too low. The film is taken to be this form of the crystal, though it may grow in another, or be amorphous.", "method": "Plane-wave PAW DFT in our DFT code. rev-vdW-DF2 made the structures and vibrations, from starts that learned potentials proposed, and r²SCAN+rVV10, optB88-vdW and RPBE are single points on those structures. optB88-vdW is close kin to rev-vdW-DF2, so their agreement shows little, and RPBE has no dispersion, so it binds large fragments too weakly. A star marks what is adsorbed. Each fragment is alone in its cell on a clean face, where a film that grows is crowded and rough. Energies are electronic, with no zero-point energy unless they say so. The slab is Mo72N36, with its lowest 72 atoms held, in a cell of 1.08 nm² by 25 Å, with a dipole correction. Its k-mesh is 2×2 shifted for structures and 3×3 shifted for energies, which are extrapolated from a Gaussian smearing of 0.2 eV. Each energy had a search for lower electronic states. rev-vdW-DF2's also tested for a magnet, and the other methods have spin only where it found one. Wavenumbers are with the slab held still, so by the reduced mass the stretch of a bond to one of its atoms is too low, by up to about half where that atom is much the lighter. Reactants and products are each at their lowest found, and apart, from runs that aren't among those timed here. Atoms count as bonded within 1.22 times the sum of their covalent radii plus 0.1 Å, and hollows of different stacking aren't told apart.", "search": "The learned potential PET-MAD began 18 scans and 40 guesses with the bonds half made, and refined the lowest, which it also tried at 24 other places. Another learned potential climbed from 32 copies of the lowest tops. DFT tried 3 of the lowest paths, and a lower one may exist. Moves between sites and conformers are taken to be faster than the step. One calculator jumped between all these structures, which is the likely cause of any warning on its trajectory's energy.", "known_errors": ["Against 15 barriers of small molecules on Ru, Rh, Ir and NiAl, derived from measurements (three are those of functionals that match molecular beams, one of them RPBE), the mean absolute error was 0.41 eV (46% of the mean size) in rev-vdW-DF2, 0.50 (55%) in r²SCAN+rVV10, 0.35 (39%) in optB88-vdW and 0.16 (18%) in RPBE. On average rev-vdW-DF2 put the 7 from the gas 0.56 eV (77%) too low, the 5 splittings on the surface 0.29 eV (31%) too low and the 3 recombinations 0.28 eV (22%) too high. In rev-vdW-DF2, 29 differences between them of over 0.2 eV (0.87 on average) were 58% off, and 86% had the right sign. So rev-vdW-DF2 missed our pass mark (0.2 eV and 25%, with differences under 50% off and 85% right in sign). RPBE met it. Trends between faces are barely tested. No measured case had a halogen, a precursor or a large ligand, or was on Mo or a silicide.", "In all 26 whole reactions that were checked against tabulated enthalpies (of metal halides, carbonyls and RuO₄), all four methods put the way from the gaseous precursor to the film too far uphill, by a mean 1.6 to 1.9 eV a molecule (47% to 57% of the mean size). Their spread doesn't show this error, and how it's shared among the steps is unknown.", "A random 162 steps were searched again on PET-MAD alone, about three times as hard and from another seed. In rev-vdW-DF2 its top was over 0.1 eV lower (about 14% of a typical barrier) in 24, and that much higher in 11. Only 10 of the lower ones were converged saddles that lead to the products, and those were at most 0.5 eV lower.", "As a test of the program alone, VASP made r²SCAN+rVV10 single points on the same structures for 1099 steps of smaller fragments without spin. Its barriers differed from our DFT code's by a mean 0.004 eV (0.6% of their mean size), and by at most 0.03."], "outcome": "The top is a saddle that was converged on DFT's forces, with a negative curvature along its mode. DFT relaxations from its two sides gave the structures before and after it. Those could stop at 0.05 eV/Å, so either may be a shelf and no true minimum.", "top_above_the_reactants_eV": {"rev-vdW-DF2": 1.18, "r²SCAN+rVV10": 1.24, "optB88-vdW": 1.15, "RPBE": 1.12, "range": "0.12 eV, 10% of their mean size (0.09 eV without RPBE)"}, "reaction_energy_eV": {"rev-vdW-DF2": 0.8, "r²SCAN+rVV10": 0.82, "optB88-vdW": 0.8, "RPBE": 0.8, "range": "0.02 eV, 2% of their mean size (0.02 eV without RPBE)", "signs": "agree"}, "rates": {"about": "By transition-state theory, at kT/h over the highest in free energy of the top and the two sides, with no tunnelling, diffusion or count of equivalent paths. Where two fragments meet, a constant is per site, and is to be multiplied by both coverages. The adsorbate's atoms vibrate harmonically on a rigid slab, with imaginary modes and those under 50 cm⁻¹ raised to that, which understates the entropy of what is loosely bound.", "°C": [200, 300, 400], "forward": {"rev-vdW-DF2_zero_point_change_to_the_top_eV": -0.04, "rev-vdW-DF2_prefactor_over_the_top_at_300_°C_per_s": "1.5e+13", "log10_rate_constant_per_s": {"rev-vdW-DF2": [1.0, 3.2, 4.7], "r²SCAN+rVV10": [0.3, 2.6, 4.2], "optB88-vdW": [1.3, 3.4, 4.9], "RPBE": [1.6, 3.7, 5.1], "range": [1.3, 1.1, 0.9], "range_without_RPBE": [1.0, 0.8, 0.7]}}, "backward": {"rev-vdW-DF2_zero_point_change_to_the_top_eV": 0.0, "rev-vdW-DF2_prefactor_over_the_top_at_300_°C_per_s": "2.5e+12", "log10_rate_constant_per_s": {"rev-vdW-DF2": [8.4, 9.1, 9.6], "r²SCAN+rVV10": [7.9, 8.7, 9.3], "optB88-vdW": [8.6, 9.3, 9.7], "RPBE": [9.0, 9.6, 10.0], "range": [1.1, 0.9, 0.7], "range_without_RPBE": [0.7, 0.6, 0.4]}}}, "in_rev-vdW-DF2": {"apart": {"Mo(NH)(OH)Cl2*": "Mo to 4 Mo; Cl to 1 Mo (×2); N to 1 Mo; O to 1 Mo", "Mo(NH)Cl2*": "Mo to 4 Mo; Cl to 1 Mo (×2); N to 1 Mo", "OH*": "O to 2 Mo"}, "along_the_path": {"before": {"eV_against_the_top_on_the_structures_mesh": -1.07, "parting_Mo1–O6_Å": 2.1, "bonded": "Mo to 4 Mo; Cl to 1 Mo (×2); N to 1 Mo; O to 1 Mo"}, "top": {"eV_against_the_top_on_the_structures_mesh": 0.0, "parting_Mo1–O6_Å": 3.16, "bonded": "Mo to 4 Mo; Cl to 1 Mo (×2); N to 1 Mo; O to 1 Mo"}, "after": {"eV_against_the_top_on_the_structures_mesh": -0.12, "parting_Mo1–O6_Å": 3.78, "bonded": "Mo to 4 Mo; Cl to 1 Mo (×2); N to 1 Mo; O to 2 Mo"}}, "at_the_top": {"bonds_to_the_slab_Å": {"Mo1–Mo(s)": [2.81, 2.84, 2.9, 3.06], "Cl2–Mo(s)": [2.51], "Cl3–Mo(s)": [2.54], "N4–Mo(s)": [2.02], "O6–Mo(s)": [2.09]}, "own_bonds_Å": {"Mo1–Cl2": 2.39, "Mo1–Cl3": 2.39, "Mo1–N4": 1.84, "N4–H5": 1.03, "O6–H7": 0.98}, "bader_charge_e": -1.4, "bader_charges_e": {"Mo1": 1.08, "Cl2": -0.57, "Cl3": -0.58, "N4": -1.09, "H5": 0.38, "O6": -1.12, "H7": 0.52}, "work_function_eV": {"clean": 4.15, "with_it": 4.01}, "d_band_centre_of_the_bonded_atoms_when_clean_eV": -0.3, "largest_move_of_a_slab_atom_Å": 0.27, "wavenumbers_cm-1": "166i 77 87 102 114 169 185 190 223 242 285 327 426 427 482 550 698 733 785 3317 3595", "structure_Å": "Mo1 0.00 0.00 1.78; Cl2 1.40 -1.87 2.24; Cl3 -1.91 1.33 2.32; N4 1.24 1.35 1.80; H5 1.66 1.85 2.60; O6 -1.82 -2.56 1.51; H7 -2.71 -2.43 1.91; Mo(s) -1.61 -1.55 -0.31; Mo(s) 1.34 1.46 -0.21; Mo(s) -1.63 1.36 -0.20; Mo(s) 1.39 -1.45 -0.23"}}, "doubts": ["Some of these results are doubtful; see the notes after them."], "notes_on_the_results": {"doubts": ["Mo(NH)(OH)Cl2* had the program's warning on its electronic state: density in vacuum.", "The top had the program's warning on its electronic state: density in vacuum."]}, "run_times": ["a search for a fragment's poses with the learned potential PET-MAD (115 atoms): 1,281 s on 16 vCPUs (Intel Xeon).", "a search for a step's saddles with the learned potential PET-MAD (115 atoms): 2,421 s on 16 vCPUs (Intel Xeon).", "rev-vdW-DF2 search for a saddle and its ends in our DFT code, with the learned potential PET-MAD choosing the steps (115 atoms): 2,159 s on 16 vCPUs (Intel Xeon).", "rev-vdW-DF2 relaxation of a slab in our DFT code (108 atoms): 56 s on 16 vCPUs (AMD EPYC).", "rev-vdW-DF2 single point on a slab in our DFT code, with a search for lower electronic states, 3 runs (108 to 115 atoms): 35 to 473 s each on 16 vCPUs (AMD EPYC, Intel Xeon).", "r²SCAN+rVV10 single point on a slab in our DFT code, with a search for lower electronic states, 2 runs (108 to 115 atoms): 208 to 332 s each on 16 vCPUs (AMD EPYC, Intel Xeon).", "optB88-vdW single point on a slab in our DFT code, with a search for lower electronic states, 2 runs (108 to 115 atoms): 88 to 247 s each on 16 vCPUs (AMD EPYC, Intel Xeon).", "RPBE single point on a slab in our DFT code, with a search for lower electronic states, 2 runs (108 to 115 atoms): 138 to 180 s each on 16 vCPUs (Intel Xeon).", "searches for saddles and their ends with a learned potential, and not DFT (115 atoms): 47 s on one shared H100.", "rev-vdW-DF2 force constants of an adsorbate by finite differences in our DFT code, 2 runs (115 atoms): 507 to 1,066 s each on 16 vCPUs (AMD EPYC, Intel Xeon)."]}